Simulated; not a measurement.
{"formula": "InAlSeS2", "space_group": "Cmc2_1", "property": "effective masses", "method": {"name": "r²SCAN+rVV10 without spin–orbit coupling or phonons, as the bare bands' conductivity masses, averaged over each edge's carriers at 300 K", "program": "The DFT code and BoltzTraP2 26.3.1", "known_error": "In our tests against HSE06 with spin–orbit coupling, r²SCAN's mean masses were 8% off for the electrons of 12 semiconductors and 13% off for the holes of nine, which were mostly too light."}, "notes": ["The layers lie in the ac plane.", "A carrier's mass is the harmonic mean over directions.", "The distance to the next band is the least at one k-point, among the states within 0.1 eV of the edge.", "Coordinates of k are in the reciprocal axes of the conventional cell.", "The remaining notes are on the crystal's structure and ground state.", "The gap in r²SCAN+rVV10 is typically 20 to 30% too narrow, by our tests."], "structure": {"cell": {"a": 3.845, "b": 19.583, "c": 6.201}, "sites": [["In", "4a", 0, 0.1683, 0], ["Al", "4a", 0, 0.3818, 0.0573], ["Se", "4a", 0, 0.0615, 0.7065], ["S", "4a", 0, 0.2799, 0.2392], ["S", "4a", 0, 0.3895, 0.7003]], "relaxed_in": "r²SCAN+rVV10", "starting_structure": "a calculated one, made by putting other elements into a structure from the Materials Project or the Crystallography Open Database and relaxing it with the learned potential PET-OMat"}, "values": {"electron_mass_mₑ": 0.33, "electron_masses_by_direction_mₑ": {"along a": 0.3, "along b": 0.33, "along c": 0.35}, "electron_mass_within_layers_mₑ": 0.32, "electron_density_of_states_mass_mₑ": 0.3, "effective_density_of_conduction_states_at_300_K_per_cm3": 4.2e+18, "conduction_bottom_at": "Γ", "distance_to_the_next_conduction_band_eV": 0.85, "hole_mass_mₑ": 1.1, "hole_masses_by_direction_mₑ": {"along b": 0.65, "along a": 1.5, "along c": 1.6}, "hole_mass_within_layers_mₑ": 1.6, "hole_density_of_states_mass_mₑ": 2.0, "effective_density_of_valence_states_at_300_K_per_cm3": 7e+19, "valence_top_at": "near k = (0.33, 1, 0)", "distance_to_the_next_valence_band_eV": 0.21}, "ground_state": {"method": "r²SCAN+rVV10", "program": "dft", "energy_above_hull_meV_per_atom": 29, "magnetic_order": "none"}, "run_times": {"this_property": ["r²SCAN+rVV10 single point with band energies, 6 runs (10 atoms, 40 k-points): from 12 s (bands at 121 k-points) to 18 s (bands at 320 k-points) on 16 vCPUs (AMD EPYC), summing to 84 s.", "r²SCAN+rVV10 single point with band energies (10 atoms, 40 k-points, bands at 1 k-point): 10 s on 4 vCPUs (AMD EPYC).", "BoltzTraP2, band interpolation and Boltzmann transport (10 atoms, 6 bands, 681 irreducible k-points): 29 s on 4 vCPUs (AMD EPYC).", "Together these used 25 vCPU-minutes."]}}